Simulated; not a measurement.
{"series": "Wet etching by H₂O₂, keeping its O–O bond, with 3 further water molecules: Si–NH₂, with NH₂ or NHSiH₃ on the centre", "what_changes": "the number of NHSiH₃ groups on the centre", "about": "These values are gathered from the members' own records, and the series may have further members that aren't given here. A pair of members is compared in the methods that have both. The methods disagree on it if two put it in opposite orders, each by more than any stated margin, and it's otherwise too close to tell if one is within that margin. Signs are counted likewise. A percentage is null where the mean size is within the margin. Agreement between methods doesn't show that they're right.", "quantities": [{"quantity": "the free-energy barrier at 25 °C, in kJ/mol, as the largest rise from the separate reactants, their complex or an intermediate", "methods_and_checks": ["Each cluster is a free molecule, whose name gives the bond that breaks after a dash, or as atoms 1 and 2 of its SMILES, and one step's rate isn't a film's etch rate. The functionals' values are def2-TZVPD single points by PySCF 2.15.1, in SMD water unless another continuum is named, on B3LYP-D4's structures, which a learned potential proposed, and with B3LYP-D4's vibrations. Any CCSD(T) is Psi4 1.11's DLPNO, with MP2's correction to the basis limit and ωB97M-V's solvation. The separate reactants are the cluster alone, and the etchant with its waters, each at 1 mol/L but for water, which is pure. Every method's barrier is along the path whose top is the lowest found by ωB97M-V, though it may start from a minimum beside that path, and every method's highest free energy is on that same path, which needn't be the lowest by the other methods. These calculations missed their check against measurements. ωB97M-V's barriers are 13 kJ/mol (17%) off on average for molecules in water, and order 49 of 53 clearly different pairs rightly, but its differences are about as far off as the measured ones are large. Against films' etch rates it's 27 kJ/mol (30%) off for Si, Ge and their compounds, and 44 (54%) too low for metals' oxides. It orders only 24 of 35 clear pairs of films rightly, and wrongly makes nitride faster than silica in dilute HF, and Ge slower than Si in H₂O₂."], "members": [{"member": "Si(NH₂)₃–NH₂", "note": "Associative.", "ωB97M-V": 51.0, "PBE0-D3(BJ)": 50.6, "r²SCAN-D4": 42.1, "LC-ωPBE-D3(BJ)": 50.7, "CCSD(T)": 58.9, "ωB97M-V in C-PCM": 57.5}, {"member": "Si(NHSiH₃)₃–NH₂", "note": "Associative.", "ωB97M-V": 54.1, "PBE0-D3(BJ)": 54.1, "r²SCAN-D4": 44.2, "LC-ωPBE-D3(BJ)": 55.4, "ωB97M-V in C-PCM": 60.1}], "agreement": {"margin": 4.0, "all methods": {"on_each_member's_sign": {"agree": 2, "disagree": 0}, "on_each_pair's_order": {"agree": 0, "disagree": 0, "too_close_to_tell": 1}}, "PBE0-D3(BJ) against ωB97M-V": {"on_each_member's_sign": {"agree": 2, "disagree": 0}, "on_each_pair's_order": {"agree": 0, "disagree": 0, "too_close_to_tell": 1}, "mean_difference": -0.2, "mean_absolute_difference_as_percent_of_the_mean_size": 0.4, "mean_absolute_difference_in_changes_between_members_as_percent_of_their_mean_size": null}, "r²SCAN-D4 against ωB97M-V": {"on_each_member's_sign": {"agree": 2, "disagree": 0}, "on_each_pair's_order": {"agree": 0, "disagree": 0, "too_close_to_tell": 1}, "mean_difference": -9.4, "mean_absolute_difference_as_percent_of_the_mean_size": 17.9, "mean_absolute_difference_in_changes_between_members_as_percent_of_their_mean_size": null}, "LC-ωPBE-D3(BJ) against ωB97M-V": {"on_each_member's_sign": {"agree": 2, "disagree": 0}, "on_each_pair's_order": {"agree": 0, "disagree": 0, "too_close_to_tell": 1}, "mean_difference": 0.5, "mean_absolute_difference_as_percent_of_the_mean_size": 1.5, "mean_absolute_difference_in_changes_between_members_as_percent_of_their_mean_size": null}, "ωB97M-V in C-PCM against ωB97M-V": {"on_each_member's_sign": {"agree": 2, "disagree": 0}, "on_each_pair's_order": {"agree": 0, "disagree": 0, "too_close_to_tell": 1}, "mean_difference": 6.25, "mean_absolute_difference_as_percent_of_the_mean_size": 11.9, "mean_absolute_difference_in_changes_between_members_as_percent_of_their_mean_size": null}}}, {"quantity": "the path's highest free energy above the separate reactants at 25 °C, in kJ/mol", "methods_and_checks": ["Each cluster is a free molecule, whose name gives the bond that breaks after a dash, or as atoms 1 and 2 of its SMILES, and one step's rate isn't a film's etch rate. The functionals' values are def2-TZVPD single points by PySCF 2.15.1, in SMD water unless another continuum is named, on B3LYP-D4's structures, which a learned potential proposed, and with B3LYP-D4's vibrations. Any CCSD(T) is Psi4 1.11's DLPNO, with MP2's correction to the basis limit and ωB97M-V's solvation. The separate reactants are the cluster alone, and the etchant with its waters, each at 1 mol/L but for water, which is pure. Every method's barrier is along the path whose top is the lowest found by ωB97M-V, though it may start from a minimum beside that path, and every method's highest free energy is on that same path, which needn't be the lowest by the other methods. These calculations missed their check against measurements. ωB97M-V's barriers are 13 kJ/mol (17%) off on average for molecules in water, and order 49 of 53 clearly different pairs rightly, but its differences are about as far off as the measured ones are large. Against films' etch rates it's 27 kJ/mol (30%) off for Si, Ge and their compounds, and 44 (54%) too low for metals' oxides. It orders only 24 of 35 clear pairs of films rightly, and wrongly makes nitride faster than silica in dilute HF, and Ge slower than Si in H₂O₂."], "members": [{"member": "Si(NH₂)₃–NH₂", "ωB97M-V": 51.0, "PBE0-D3(BJ)": 49.6, "r²SCAN-D4": 40.4, "LC-ωPBE-D3(BJ)": 50.7, "CCSD(T)": 58.9, "ωB97M-V in C-PCM": 57.5}, {"member": "Si(NHSiH₃)₃–NH₂", "ωB97M-V": 54.1, "PBE0-D3(BJ)": 54.1, "r²SCAN-D4": 44.2, "LC-ωPBE-D3(BJ)": 55.4, "ωB97M-V in C-PCM": 60.1}], "agreement": {"margin": 4.0, "all methods": {"on_each_member's_sign": {"agree": 2, "disagree": 0}, "on_each_pair's_order": {"agree": 0, "disagree": 0, "too_close_to_tell": 1}}, "PBE0-D3(BJ) against ωB97M-V": {"on_each_member's_sign": {"agree": 2, "disagree": 0}, "on_each_pair's_order": {"agree": 0, "disagree": 0, "too_close_to_tell": 1}, "mean_difference": -0.7, "mean_absolute_difference_as_percent_of_the_mean_size": 1.3, "mean_absolute_difference_in_changes_between_members_as_percent_of_their_mean_size": null}, "r²SCAN-D4 against ωB97M-V": {"on_each_member's_sign": {"agree": 2, "disagree": 0}, "on_each_pair's_order": {"agree": 0, "disagree": 0, "too_close_to_tell": 1}, "mean_difference": -10.2, "mean_absolute_difference_as_percent_of_the_mean_size": 19.5, "mean_absolute_difference_in_changes_between_members_as_percent_of_their_mean_size": null}, "LC-ωPBE-D3(BJ) against ωB97M-V": {"on_each_member's_sign": {"agree": 2, "disagree": 0}, "on_each_pair's_order": {"agree": 0, "disagree": 0, "too_close_to_tell": 1}, "mean_difference": 0.5, "mean_absolute_difference_as_percent_of_the_mean_size": 1.5, "mean_absolute_difference_in_changes_between_members_as_percent_of_their_mean_size": null}, "ωB97M-V in C-PCM against ωB97M-V": {"on_each_member's_sign": {"agree": 2, "disagree": 0}, "on_each_pair's_order": {"agree": 0, "disagree": 0, "too_close_to_tell": 1}, "mean_difference": 6.25, "mean_absolute_difference_as_percent_of_the_mean_size": 11.9, "mean_absolute_difference_in_changes_between_members_as_percent_of_their_mean_size": null}}}, {"quantity": "the free energy of the whole reaction with the neutral reagent, between separate molecules with no explicit water at 25 °C, in kJ/mol", "methods_and_checks": ["Each cluster is a free molecule, whose name gives the bond that breaks after a dash, or as atoms 1 and 2 of its SMILES, and one step's rate isn't a film's etch rate. The functionals' values are def2-TZVPD single points by PySCF 2.15.1, in SMD water unless another continuum is named, on B3LYP-D4's structures, which a learned potential proposed, and with B3LYP-D4's vibrations. Any CCSD(T) is Psi4 1.11's DLPNO, with MP2's correction to the basis limit and ωB97M-V's solvation. The separate reactants are the cluster alone, and the etchant with its waters, each at 1 mol/L but for water, which is pure.", "Against eight measured equilibria, ωB97M-V's net reactions are 28 kJ/mol (109%) too favourable for the four in which HF replaces a borate's OH, and 6 (47%) off on average for the rest."], "members": [{"member": "Si(NH₂)₃–NH₂", "ωB97M-V": -37.3, "PBE0-D3(BJ)": -34.1, "r²SCAN-D4": -42.7, "LC-ωPBE-D3(BJ)": -32.8, "CCSD(T)": -36.5, "ωB97M-V in C-PCM": -40.2}, {"member": "Si(NHSiH₃)₃–NH₂", "ωB97M-V": -33.4, "PBE0-D3(BJ)": -29.2, "r²SCAN-D4": -38.0, "LC-ωPBE-D3(BJ)": -28.0, "CCSD(T)": -34.2, "ωB97M-V in C-PCM": -38.5}], "agreement": {"margin": 4.0, "all methods": {"on_each_member's_sign": {"agree": 2, "disagree": 0}, "on_each_pair's_order": {"agree": 0, "disagree": 0, "too_close_to_tell": 1}}, "PBE0-D3(BJ) against ωB97M-V": {"on_each_member's_sign": {"agree": 2, "disagree": 0}, "on_each_pair's_order": {"agree": 0, "disagree": 0, "too_close_to_tell": 1}, "mean_difference": 3.7, "mean_absolute_difference_as_percent_of_the_mean_size": 10.5, "mean_absolute_difference_in_changes_between_members_as_percent_of_their_mean_size": null}, "r²SCAN-D4 against ωB97M-V": {"on_each_member's_sign": {"agree": 2, "disagree": 0}, "on_each_pair's_order": {"agree": 0, "disagree": 0, "too_close_to_tell": 1}, "mean_difference": -5.0, "mean_absolute_difference_as_percent_of_the_mean_size": 14.1, "mean_absolute_difference_in_changes_between_members_as_percent_of_their_mean_size": null}, "LC-ωPBE-D3(BJ) against ωB97M-V": {"on_each_member's_sign": {"agree": 2, "disagree": 0}, "on_each_pair's_order": {"agree": 0, "disagree": 0, "too_close_to_tell": 1}, "mean_difference": 4.95, "mean_absolute_difference_as_percent_of_the_mean_size": 14.0, "mean_absolute_difference_in_changes_between_members_as_percent_of_their_mean_size": null}, "CCSD(T) against ωB97M-V": {"on_each_member's_sign": {"agree": 2, "disagree": 0}, "on_each_pair's_order": {"agree": 0, "disagree": 0, "too_close_to_tell": 1}, "mean_difference": 0.0, "mean_absolute_difference_as_percent_of_the_mean_size": 2.3, "mean_absolute_difference_in_changes_between_members_as_percent_of_their_mean_size": null}, "ωB97M-V in C-PCM against ωB97M-V": {"on_each_member's_sign": {"agree": 2, "disagree": 0}, "on_each_pair's_order": {"agree": 0, "disagree": 0, "too_close_to_tell": 1}, "mean_difference": -4.0, "mean_absolute_difference_as_percent_of_the_mean_size": 11.3, "mean_absolute_difference_in_changes_between_members_as_percent_of_their_mean_size": null}}}]}